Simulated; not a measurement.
{"formula": "BiScSe3", "space_group": "R3m", "property": "Seebeck coefficient against doping and temperature", "of": {"carriers": "holes"}, "method": {"name": "Boltzmann equation at a constant relaxation time, on r²SCAN's bands with spin–orbit coupling and without rVV10", "program": "The DFT code and BoltzTraP2 26.3.1", "known_error": "In our tests on 18 doped crystals with gaps under 1 eV in r²SCAN, it missed 76 measured coefficients by 24 μV/K in the median, and nine in ten by under 100. Our checks add no k-points between the lines that a note describes, so a value can occasionally be off by several times what they show, above all where many bands cross near an edge, as in a supercell."}, "notes": ["The undoped values hang on the gap, and the coefficient above all on the assumption that electrons and holes have the same relaxation time. At 300 K they hold only for a perfect crystal, since a real one's defects can outnumber so few carriers.", "Each mass is that of one parabolic band with as many holes and the same conductivity or Seebeck coefficient. Those are of the holes alone, and count the undoped crystal's own among them.", "The values without an axis are for grains of all orientations side by side.", "While one sign of carrier conducts, the coefficient depends on how the relaxation time changes with energy, and not on its length. The second set of values has scattering in proportion to the density of states, which in doped crystals missed measurements by more, nearly always falling short, and sometimes had the wrong sign.", "Doping only moves the Fermi level in the static crystal's bands, which is crude at 10²¹ per cm³. Phonon drag and polarons are left out, and whether the crystal can be so doped or so heated isn't calculated.", "The remaining notes are on the crystal's structure and ground state.", "Without spin–orbit coupling, the gap in r²SCAN+rVV10 of a compound of Pb, Bi or Po can be far wider than the real one, as it is in PbTe and Bi₂Te₃.", "With spin–orbit coupling a gap in r²SCAN+rVV10 is usually too narrow, so it needn't be nearer the real one than the gap without."], "caution": "Some of these results are doubtful; see the notes after them.", "structure": {"cell": {"a": 3.987, "c": 28.801}, "sites": [["Sc", "3a", 0, 0, 0], ["Bi", "3a", 0, 0, 0.2025], ["Se", "3a", 0, 0, 0.3784], ["Se", "3a", 0, 0, 0.6088], ["Se", "3a", 0, 0, 0.8137]], "relaxed_in": "r²SCAN+rVV10", "starting_structure": "a guess, made by putting other elements into a structure that a learned potential had relaxed, and scaling its cell"}, "values": {"net_doping_per_cm3": [1e+18, 1e+19, 1e+20, 1e+21], "seebeck_coefficient_microvolt_per_K": {"300 K": [398, 207, 84, 24], "600 K": [473, 316, 153, 48], "900 K": [154, 351, 205, 73]}, "seebeck_coefficient_with_scattering_by_density_of_states_microvolt_per_K": {"300 K": [356, 158, 32, -1], "600 K": [400, 238, 80, 8], "900 K": [101, 265, 123, 18]}, "seebeck_coefficient_by_axis_microvolt_per_K": {"a": {"300 K": [406, 215, 91, 29], "600 K": [468, 328, 164, 57], "900 K": [65, 351, 219, 83]}, "c": {"300 K": [388, 198, 75, 11], "600 K": [480, 299, 136, 23], "900 K": [367, 351, 182, 45]}}, "conductivity_over_relaxation_time_1e18_per_ohm_m_s": {"300 K": [0.06, 0.59, 5.0, 37], "600 K": [0.057, 0.53, 4.8, 36], "900 K": [0.19, 0.51, 4.5, 34]}, "conductivity_over_relaxation_time_by_axis_1e18_per_ohm_m_s": {"a": {"300 K": [0.047, 0.47, 4.4, 40], "600 K": [0.049, 0.45, 4.4, 39], "900 K": [0.2, 0.48, 4.3, 37]}, "c": {"300 K": [0.086, 0.83, 6.2, 31], "600 K": [0.072, 0.68, 5.7, 29], "900 K": [0.17, 0.59, 5.0, 26]}}, "undoped_seebeck_coefficient_microvolt_per_K": {"300 K": null, "600 K": null, "900 K": 58}, "undoped_seebeck_coefficient_with_scattering_by_density_of_states_microvolt_per_K": {"300 K": null, "600 K": null, "900 K": 21}, "undoped_seebeck_coefficient_by_axis_microvolt_per_K": {"a": {"300 K": -185, "600 K": null, "900 K": -39}, "c": {"300 K": 463, "600 K": 364, "900 K": 333}}, "undoped_conductivity_over_relaxation_time_1e18_per_ohm_m_s": {"300 K": 4.4e-05, "600 K": 0.018, "900 K": 0.18}, "undoped_conductivity_over_relaxation_time_by_axis_1e18_per_ohm_m_s": {"a": {"300 K": 4.3e-05, "600 K": 0.019, "900 K": 0.2}, "c": {"300 K": 4.5e-05, "600 K": 0.016, "900 K": 0.14}}, "undoped_carriers_of_each_sign_per_cm3": {"300 K": 370000000000000.0, "600 K": 1.8e+17, "900 K": 2.1e+18}, "fermi_level_below_the_valence_band_top_eV": {"300 K": [-0.06, 0.01, 0.13, 0.44], "600 K": [-0.18, -0.05, 0.11, 0.43], "900 K": [-0.25, -0.14, 0.06, 0.41]}, "conductivity_mass_in_electron_masses": {"300 K": [0.47, 0.48, 0.56, 0.76], "600 K": [0.53, 0.53, 0.58, 0.79], "900 K": [0.58, 0.59, 0.62, 0.83]}, "seebeck_mass_in_electron_masses": {"300 K": [0.47, 0.47, 0.64, 0.81], "600 K": [0.57, 0.58, 0.68, 0.8], "900 K": [0.66, 0.67, 0.72, 0.84]}, "highest_power_factor_over_relaxation_time_1e10_W_per_m_K2_s": {"300 K": 3.7, "600 K": 13, "900 K": 23}, "doping_at_that_power_factor_per_cm3": {"300 K": 2e+20, "600 K": 3e+20, "900 K": 3e+20}, "seebeck_coefficient_at_that_power_factor_microvolt_per_K": {"300 K": 62, "600 K": 104, "900 K": 130}, "with_a_coefficient_of_at_least_100_microvolt_per_K": {"highest_power_factor_over_relaxation_time_1e10_W_per_m_K2_s": {"300 K": 3.4}, "doping_at_that_power_factor_per_cm3": {"300 K": 6e+19}, "seebeck_coefficient_at_that_power_factor_microvolt_per_K": {"300 K": 100}}, "gap_of_these_bands_eV": 0.54}, "ground_state": {"method": "r²SCAN+rVV10", "program": "dft", "energy_above_hull_meV_per_atom": 42, "magnetic_order": "none"}, "notes_on_the_results": {"notes": ["The undoped crystal's own electrons and holes change the coefficient by 10 μV/K or more up to 10¹⁸ per cm³ at 600 K and up to 10¹⁹ at 900 K, and the second set's often at heavier doping and lower temperature too. Those values hang on the gap, and on giving electrons and holes the same relaxation time. r²SCAN usually makes a gap too narrow. HSE06 gives these bands a gap of 0.65 eV.", "The bands have a gap of 0.54 eV, against a gap of 1.47 eV without spin–orbit coupling.", "Within 0.3 eV of their top, the valence bands have maxima at a point near k = (0.04, 0, 1.48) (one valley, in one spin–orbit branch). Here k is in the reciprocal axes of the conventional cell. Valleys with a barrier of under 15 meV between them count as one. Where the coupling parts the spins, a valley that is named for a point may lie beside it. Where two bands cross, the interpolation can make the crossing look like a valley.", "The sums count the calculated bands' states within 1.2 eV of the band edges, with BoltzTraP2's limit on the Fermi function's argument (fd._FD_XMAX) set to 60. For the second set, our script finds the mean squared velocity at each energy in bins of 0.005 meV, on up to eight randomly shifted k-meshes.", "BoltzTraP2 interpolated the bands from 657 k-points that symmetry leaves distinct, and misses further points near the edges by about 1 meV. The crystal's lattice planes lie up to 9.6 Å apart, so each k-point near a band edge was put on a line of 16 across the zone, at right angles to those planes. As a check, the sums were repeated with lines of half as many, and with a Fourier series that is smoother from one line to the next, each time with other random shifts. That changes the given tables of Seebeck coefficients and conductivities by 5% or less, with a coefficient's size taken as at least 86 μV/K and at most 500. Any that it changes by over 5%, or doesn't give, is null, as is an axis's coefficient wherever its conductivity is. So is any mass or power factor that rests on one, or itself changes by over 10%, or whose best doping isn't settled.", "The highest power factor is sought among the dopings of 10¹⁷ to 10²¹ per cm³ that give the coefficient the carriers' own sign, and leave the Fermi level within 0.5 eV of the gap. At 300 K its coefficient is under 100 μV/K in size, so the carriers' own conduction of heat would leave a poor thermoelectric."]}, "run_times": {"this_property": ["r²SCAN single point, 2 runs (5 atoms): 7 s (100 k-points) and 12 s (392 k-points) on 4 vCPUs (AMD EPYC).", "r²SCAN single point with band energies, 2 runs (5 atoms, 100 k-points): 6 s (bands at 13 k-points) and 10 s (bands at 60 k-points) on 4 vCPUs (AMD EPYC).", "r²SCAN+SOC single point with band energies, 3 runs (5 atoms, 100 k-points): from 9 s (bands at 48 k-points) to 12 s (bands at 55 k-points) on 16 vCPUs (AMD EPYC), summing to 33 s.", "r²SCAN+SOC single point with band energies (5 atoms, 100 k-points, bands at 8 k-points): 14 s on 4 vCPUs (Intel Xeon).", "r²SCAN+SOC single point with band energies, 3 runs (5 atoms, 100 k-points): from 2.4 min (bands at 172 k-points) to 2.8 min (bands at 171 k-points) on 4 vCPUs (Intel Xeon), summing to 7.9 min.", "BoltzTraP2, band interpolation and Boltzmann transport, 3 runs (5 atoms, 8 bands): from 27 s to 51 s (both of those: 657 irreducible k-points) on 4 vCPUs (AMD EPYC), summing to 1.9 min.", "BoltzTraP2, band interpolation and search for valleys (5 atoms, 8 bands, 149 irreducible k-points): 15 s on 4 vCPUs (Intel Xeon).", "Together these used 52 vCPU-minutes."]}}